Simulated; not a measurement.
{"formula": "CsPt(SO4)2", "space_group": "P-1", "property": "lattice thermal conductivity", "of": {"temperature_K": 600}, "method": {"name": "the phonons' Boltzmann equation with three-phonon, four-phonon and isotope scattering but none by spins, and wave-like tunnelling between branches, on forces from r²SCAN", "program": "The DFT code, phono3py 4.13 and FourPhonon 1.3, with our own scripts for the force constants", "known_error": "In our tests near 300 K, some in PBEsol, crystals that were too anharmonic for this method or had imaginary modes came out at 0.3 to 4 times the measured value."}, "notes": ["The crystal is taken as perfectly ordered, and any mixing of its elements on one kind of site, as in a solid solution, would usually lower the conductivity, and greatly if their masses differ widely.", "The forces are those of the antiferromagnetic state that was calculated, at 0 K. Heat that the spins carry is left out, and so is their scattering of phonons. That scattering would lower the lattice's part, above all where the spins are disordered. In our test at 300 K, MnF₂, MnO and MnTe, and NiO and Fe₂O₃ with a U, came out at 0.7 to 1.4 times their measured conductivities, but Cr₂O₃ at 3.4 times.", "Wavevectors q are in the reciprocal axes of the conventional cell.", "The values leave out spin–orbit coupling.", "The remaining notes are on the crystal's structure and ground state.", "With spin–orbit coupling a gap in r²SCAN is usually too narrow, so it needn't be nearer the real one than the gap without.", "The magnetic orders were compared without spin–orbit coupling, which is strong on Pt, and can change which is lowest.", "r²SCAN can choose the wrong magnetic order, or give one to a crystal that really has none."], "caution": "Some of these results are doubtful; see the notes after them.", "structure": {"cell": {"a": 4.226, "b": 5.225, "c": 9.146, "alpha": 78.33, "beta": 89.81, "gamma": 76.07}, "sites": [["Cs", "1a", 0, 0, 0], ["Pt", "1g", 0, 0.5, 0.5], ["S", "2i", 0.461, 0.6189, 0.7276], ["O", "2i", 0.2121, 0.7255, 0.5934], ["O", "2i", 0.2454, 0.5805, 0.3218], ["O", "2i", 0.3317, 0.4602, 0.85], ["O", "2i", 0.4439, 0.1499, 0.2423]], "relaxed_in": "r²SCAN", "starting_structure": "a calculated one from the Open Quantum Materials Database"}, "values": {"conductivity_W_per_m_K": null}, "ground_state": {"method": "r²SCAN", "program": "dft", "energy_above_hull_meV_per_atom": 4, "magnetic_order": "antiferromagnetic"}, "notes_on_the_results": {"notes": ["The conductivity isn't settled, since the calculation gives its phonons a mean width of 9.4% of their frequencies, which is too wide for the method, whose limit is 8%. That width may be the method's error, since the crystal has stiff bonds, with phonons up to 1320 cm⁻¹, and where such bonds swing, as in a molecular ion, this method can overstate four-phonon scattering. Without four-phonon scattering, whose calculated rates are unsure once they are so high, the mean width would be 4.2%. The fitted force constants give no imaginary phonon.", "The solution itself came to 0.86 W/(m K), as a mean over directions. That and the figures below may be far off, and count as no values. In our tests, crystals that were too anharmonic mostly came out at 0.4 to 0.9 times their measured conductivities, but CuI at 4 times. The force constants were fitted to the forces in 70 randomly displaced supercells, with Born charges found by perturbation theory with PBEsol+U, on the crystal as relaxed in that, with a U of 2.5 eV on Pt.", "By direction, the solution came to 1.42 W/(m K) along a, 0.54 along b and 0.75 along c, and its principal values are 0.40, 0.76 and 1.42. The lowest lies 9° from the normal to a and c.", "The heat capacity is 2.25 MJ/(m³ K). In displacements as large as classical thermal motion's, the cubic forces are 20% of the harmonic ones. The strongest bonds set that figure, which says little of a loosely held atom. Over all the modes, most of which carry little heat, the phonons' widths are on average 9.4% of their frequencies, and would be 4.2% without four-phonon scattering. Four-phonon collisions make 31% of the scattering of those that carry the heat.", "Half of the heat is carried by phonons below 46 cm⁻¹, and nine tenths below 531, in a spectrum that reaches 1320 and whose widest gap runs from 917 to 1142. Half is carried by free paths of over 2.1 nm, in modes that hold 3.4% of the heat capacity. Half is carried by phonons that are faster than 1.6 km/s, and half by those that live longer than 1.4 ps. These medians follow whichever modes still carry the heat, so more scattering can raise them. Those figures are of the mean over directions. In the worst one, half of the heat is carried by modes that hold 0.89% of the heat capacity, and the carriers' velocities have a median component that way of 0.81 km/s, and their lifetimes a median of 1.8 ps. In the best, those are 3.7%, 1.5 km/s and 1.1 ps.", "By frequency, in steps of 100 cm⁻¹ from zero, the shares of the heat are 69, 10, 5, 3, 1 and 8%, with 5% above 600. By branch, counted from the lowest at each wavevector, the first 6 carry 17, 17, 23, 4, 4 and 2%, and the other 30 together 33%.", "These are the 8 modes with the largest shares of the heat on this mesh of 715 wavevectors, each with its number of equivalent wavevectors, its frequency, speed and lifetime, and their joint share: branch 3 at q = (1/13, 0, 0), ×2, 21 cm⁻¹, 3.4 km/s, 11 ps, 2.8%; branch 3 at q = (0, 0, 1/5), ×2, 24 cm⁻¹, 3.1 km/s, 5.8 ps, 1.6%; branch 3 at q = (1/13, 1/11, 0), ×2, 24 cm⁻¹, 3.4 km/s, 6.0 ps, 1.5%; branch 3 at q = (0, 1/11, 0), ×2, 9 cm⁻¹, 1.9 km/s, 15 ps, 1.1%; branch 1 at q = (1/13, 0, 0), ×2, 10 cm⁻¹, 1.8 km/s, 11 ps, 0.8%; branch 3 at q = (1/13, −1/11, 0), ×2, 22 cm⁻¹, 2.9 km/s, 4.9 ps, 0.7%; branch 1 at q = (0, 1/11, 0), ×2, 5 cm⁻¹, 2.1 km/s, 7.6 ps, 0.7%; branch 3 at q = (0, 1/11, 1/5), ×2, 27 cm⁻¹, 2.9 km/s, 3.2 ps, 0.7%. The modes nearest Γ also stand for the longer waves that the mesh misses, so their shares, and those of the lowest frequencies, depend on the mesh. The four-phonon rates are sampled at random, so the lifetime and share of a mode that is scattered mostly that way can be far off.", "It would be 42% higher without four-phonon scattering, the same with one isotope of each element, and 3% lower by relaxation times, which treat every collision as resisting the flow. Tunnelling between modes gives 43% of it, or 0.37 W/(m K), which is left out of the shares of the heat above. Our own correction for the longest sound waves, which phono3py's mesh samples poorly, gives 4% of the conductivity. In grains of 100 nm, whose walls scatter every phonon, it is 0.83 W/(m K), or 97% as much. That includes 0.37 W/(m K) of tunnelling, which was calculated again with the walls' scattering added to the modes' widths. Of the heat in those grains, tunnelling aside, half is carried below 48 cm⁻¹ and nine tenths below 536, and the lowest three branches carry 55%. With tunnelling, the conductivity within such a grain is 1.37 W/(m K) along a, 0.53 along b and 0.73 along c. Tunnelling isn't calculated again for the mean values without four-phonon scattering and with one isotope of each element, but is held at 0.37 W/(m K).", "By the fitted force constants, the lowest optical mode at Γ is 54 cm⁻¹, moving the atoms mostly along a, with 70% of its kinetic energy on Cs and 20% on Pt; and the lowest mode of the waves that double the cell, at q = (0, 1/2, 1/2), is 21 cm⁻¹, with 45% of its kinetic energy on Pt, 23% on O, 22% on Cs and 11% on S. Under 40 cm⁻¹ the fit can be off by tens of cm⁻¹, and can hide a weak instability. A mode can be low because its atoms are heavy, so these shares needn't show which atom is held most loosely.", "At 600 K its phonons are strongly damped. Heat then also shifts their frequencies, which is left out, and can change the value by a third or more. The widths and the four-phonon share may be too high, and the conductivity too low, since the crystal has stiff bonds, with phonons up to 1320 cm⁻¹, and where such bonds swing, as in a molecular ion, this method can overstate four-phonon scattering.", "Its harmonic spectrum, by frozen waves, leaves it unsettled whether any mode is imaginary.", "The remaining notes are on the crystal's structure and ground state.", "Without a U, the gap in r²SCAN of a compound with moments on an open d shell can be several times too narrow."]}, "run_times": {"this_property": ["Drawing of randomly displaced supercells: 2 s on 4 vCPUs (AMD EPYC).", "r²SCAN single point, 74 runs (spin-polarised): from 14 s (96 atoms, 4 k-points) to 2.0 min (120 atoms, 8 k-points) on 16 vCPUs, summing to 49 min.", "PBEsol+U single point, 4 runs (24 atoms, spin-polarised): from 6 s (32 k-points) to 20 s (128 k-points) on 16 vCPUs (AMD EPYC), summing to 52 s.", "PBEsol+U single point, 2 runs (24 atoms, 16 k-points, spin-polarised, light settings): 29 to 31 s each on 4 vCPUs (Intel Xeon).", "PBEsol+U search for the lowest filling of the orbitals, 2 runs (24 atoms, 12 k-points, spin-polarised, light settings): 15 to 16 s each on 4 vCPUs (Intel Xeon).", "PBEsol+U relaxation (24 atoms, 60 k-points, spin-polarised, 10 steps): 43 s on 16 vCPUs (Intel Xeon).", "PBEsol+U single point with band energies, 2 runs (24 atoms, 108 k-points, spin-polarised): 42 s (bands at 75 k-points) and 57 s (bands at 186 k-points) on 16 vCPUs (Intel Xeon).", "PBEsol+U DFPT permittivity and Born charges with their ground state (24 atoms, 108 k-points, further k-points of its own for the field's response, spin-polarised): 2.2 min on 16 vCPUs (AMD EPYC).", "phono3py and FourPhonon, phonon Boltzmann transport with three-phonon scattering and randomly sampled four-phonon processes, after a fit of force constants to given forces (12 atoms, 715 three-phonon q-points): 8.3 min on 16 vCPUs (AMD EPYC).", "Together these used 17 vCPU-hours."]}}